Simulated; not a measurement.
{"formula": "YRuAl4", "space_group": "Pmma", "property": "plasma frequency and Fermi velocity", "method": {"name": "r²SCAN", "program": "The DFT code and BoltzTraP2 26.3.1", "known_error": "In our tests on 28 metals, its plasma frequencies missed the measured ones by 13% in the median and were mostly too high, most of all in the magnets Fe and FeSn, at 1.7 and 2.6 times the measured."}, "notes": ["BoltzTraP2 interpolated the bands from 1092 irreducible k-points. The sums over the Fermi surface are at 300 K, without spin–orbit coupling. The plasma frequency is Drude's, unscreened. All electrons are taken to have one mean free path λ, which isn't calculated. Correlations that make electrons heavier are left out."], "values": {"plasma_frequency_eV": 3.79, "rms_fermi_velocity_1e5_m_per_s": 5.72, "resistivity_times_mean_free_path_1e-16_ohm_m2": 20.3, "lowest_plasma_frequency_eV": 3.2, "highest_plasma_frequency_eV": 4.35, "resistivity_times_mean_free_path_along_best_axis_1e-16_ohm_m2": 15.5, "resistivity_times_mean_free_path_along_worst_axis_1e-16_ohm_m2": 27.6}, "structure": {"cell": {"a": 7.735, "b": 4.097, "c": 6.834}, "sites": [["Y", "2e", 0.25, 0, 0.3764], ["Ru", "2e", 0.25, 0, 0.8025], ["Al", "2a", 0, 0, 0], ["Al", "2f", 0.25, 0.5, 0.0414], ["Al", "4j", 0.0659, 0.5, 0.6917]], "relaxed_in": "r²SCAN", "starting_structure": "a calculated one from the Alexandria database"}, "ground_state": {"method": "r²SCAN", "program": "dft", "energy_above_hull_meV_per_atom": 56, "magnetic_order": "none"}, "notes_on_the_results": {"notes": ["The plasma frequency is 4.35 eV along b, 3.74 along a and 3.20 along c, with a root mean square of 3.79. On their own k-mesh, these sums have 0.30 states per eV and atom at the Fermi level.", "The resistivity times λ is 15.5 × 10⁻¹⁶ Ω m² along b, 21.1 along a and 27.6 along c, with a harmonic mean of 20.3."]}, "run_times": {"this_property": ["r²SCAN single point with band energies, 7 runs (12 atoms, 224 k-points): from 8 s (bands at 69 k-points) to 20 s (bands at 1,092 k-points) on 16 vCPUs, summing to 90 s.", "BoltzTraP2, band interpolation and Boltzmann transport, 4 runs (12 atoms, 7 bands): from 3 s (69 irreducible k-points) to 9 s (1,092 irreducible k-points) on 4 vCPUs (AMD EPYC), summing to 20 s.", "Together these used 25 vCPU-minutes."]}}